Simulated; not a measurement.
{"formula": "Ti4MnRu5", "space_group": "P4/mmm", "property": "orbital make-up of the electronic states", "method": {"name": "r²SCAN, with Löwdin's projections of the states", "program": "our DFT code", "known_error": "In our tests on 61 crystals, our DFT code and VASP agreed within 0.05 eV on a centre and 1 point on a share nine times in ten, but another choice of orbitals often changes a share by 10 to 60% of itself, and typically moves a centre by 0.1 eV, or by 0.3 for an early metal's d and 0.7 for a metal's p."}, "notes": ["Our DFT code projects the states on free atoms' orbitals, made orthogonal by Löwdin's method, and our own script averages over energy, so counts and shares are approximate.", "A shell's centre is the mean energy of the middle 80% of its filled states, over all its element's atoms, and its marks are the means around their 10% and 90% points. Its count includes its share of the bonds, so a formally empty shell has one too.", "Energies are from the Fermi level, and states are counted down to −12 eV, or −17 for Ti 3d. A shell may have gaps between its marks, so its centre is a mean and needn't be a level. Weight in a distant band can pull a mark far out, and the centre too.", "Densities of states are of both spins, and are converged to about 5%, except beside narrow peaks and in dips. Those at the Fermi level are averaged over about 0.1 eV, so beside a steep edge they take in its tail.", "The rest of the states lies in shells that aren't named, such as most elements' outer s, or in no orbital, as between the atoms. Most metals' empty p shells aren't projected on, so their neighbours' counts and shares take in part of that weight.", "The remaining notes are on the crystal's structure and ground state.", "A non-collinear magnetic order, of which none was calculated, may be lower.", "r²SCAN can give a metal moments that are too large, or that the real one lacks, and can choose the wrong order."], "caution": "The crystal's structure or ground state is in some doubt; see the notes after the results.", "values": {"filled_shells": {"Ti 3d": {"electrons_per_atom": 2.8, "centre_eV": -2.55, "lower_mark_eV": -4.3, "upper_mark_eV": -0.8}, "Mn 3d": {"electrons_per_atom": 5.5, "centre_eV": -2.78, "lower_mark_eV": -4.4, "upper_mark_eV": -0.8}, "Ru 4d": {"electrons_per_atom": 7.4, "centre_eV": -2.7, "lower_mark_eV": -4.4, "upper_mark_eV": -1.0}}, "states_at_the_fermi_level_per_eV_per_atom": 0.35, "mean_states_per_eV_per_atom_in_ranges_from_the_fermi_level": {"−1.5 to 0 eV": 0.85, "−0.3 to 0 eV": 0.42, "0 to 0.3 eV": 0.33, "0 to 1.5 eV": 0.79}, "shares_at_the_fermi_level_percent": {"Ru 4d": 35, "Ti 3d": 30, "Mn 3d": 10, "the rest": 26}, "states_at_the_fermi_level_per_eV_per_atom_of_its_element": {"Ti 3d": 0.26, "Mn 3d": 0.35, "Ru 4d": 0.24}}, "structure": {"cell": {"a": 3.063, "c": 15.25}, "sites": [["Ti", "2g", 0, 0, 0.1957], ["Ti", "2g", 0, 0, 0.3985], ["Mn", "1a", 0, 0, 0], ["Ru", "1d", 0.5, 0.5, 0.5], ["Ru", "2h", 0.5, 0.5, 0.1025], ["Ru", "2h", 0.5, 0.5, 0.3004]], "relaxed_in": "r²SCAN", "starting_structure": "a calculated one from the Alexandria database"}, "ground_state": {"method": "r²SCAN", "program": "our DFT code", "energy_above_hull_meV_per_atom": 6, "magnetic_order": "antiferromagnetic"}, "notes_on_the_results": {"notes": ["Within 1.5 eV of the Fermi level the density of states, per eV and atom and averaged over about 0.1 eV, is highest (2.16) at +1.35 eV. Within 1.5 eV of the Fermi level it is lowest (0.29) at +0.70 eV.", "The remaining notes are on the crystal's structure and ground state.", "In its magnetic order, a distortion shifts atoms by up to 0.02 Å, which is averaged out in the structure that is given."]}, "run_times": {"this_property": ["Our DFT code, r²SCAN single point with density of states (40 atoms, 96 k-points, 600-point k-mesh for the density of states, spin-polarised): 4.5 min on 16 vCPUs (AMD EPYC)."]}}